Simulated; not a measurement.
{"material": "amorphous Ta₈₆Bi₁₄ oxide", "family": "optical oxide films and glasses", "design": {"base": "Ta", "second": "Bi", "second_percent": 14, "third": null, "third_percent": 0, "fourth": null, "fourth_percent": 0}, "nominal_atomic_percent": {"Bi": 4.17, "O": 70.24, "Ta": 25.6}, "method": "One cell of this glass, which learned potentials quenched from the melt and DFT then relaxed. One cell's values scatter about the glass's. Springs kept the hot anions from pairing. So fast a quench leaves more disorder than a real glass has, and the composition may really crystallise or unmix. VASP then calculated the cells in r²SCAN+rVV10 at one k-point, without spin. A cell counts as relaxed if no force is over 0.15 eV/Å. A learned potential proposes how the ions follow a strain or a field, and directions in which it slides are pinned. That can leave one cell's modulus a fifth too high. The moduli are Voigt's averages, an upper bound. Neighbours are counted within 1.32 times the cation's usual distance to its three nearest anions, and their means are over the cations. The mean bond length averages each kind of bond's median. The formation energy is from the elements' crystals and molecules, whose runs had their own cutoff and k-meshes, with no correction. The electrons' responses are plain r²SCAN's. The spectrum is of independent electrons on a finer mesh, with the empty bands raised by HSE06's shift. Tauc's line is fitted where α is 30,000 to 200,000 per cm, and no gap is given where it ends well below the cells' lowest transitions. The index is at 633 nm, from ε∞ in a finite field, with that spectrum's dispersion.", "check_against_measurements": {"summary": "Against measurements on dense films and bulk glasses of oxides and oxynitrides, this method's mean error, and its root-mean-square error in a change, were: density 1% low and 5% (45 cases); Young's modulus 18% low and 21% (29 cases); index 1% high and 3% (34 cases); dielectric constant κ 3% low and 37% (76 cases); Tauc gap 13% low and 23% (31 cases, and 1 with no value). Over amorphous materials of all sorts, they were 1% high and 2% for 50 bond lengths, and 1% high and 13% for 53 coordination numbers. No formation energy or thermal conductivity was compared.", "properties": {"density": {"bar": "met", "least_change_taken_as_resolved": "12%"}, "Young's modulus": {"bar": "missed, with an error in a change of 21% (23% among films), against a bar of 11% and 64% for predicting no change", "least_change_taken_as_resolved": "26%"}, "refractive index": {"bar": "missed, with an error in a change of 4.1% among films, against a bar of 3.5% and 19% for predicting no change", "least_change_taken_as_resolved": "7%"}, "dielectric constant κ": {"bar": "missed, with an error in a change of 37% (45% among films), against a bar of 15% and 90% for predicting no change", "least_change_taken_as_resolved": "57%"}, "Tauc gap": {"bar": "missed, with an error in a change of 23%, against a bar of 9% and 39% for predicting no change", "least_change_taken_as_resolved": "26%"}, "mean bond length": {"bar": "missed, with an error in a change of 2.7% among films, against a bar of 2% and 22% for predicting no change", "least_change_taken_as_resolved": "4%"}, "mean coordination number": {"bar": "missed, with an error in a change of 13% (15% among films), against a bar of 10% and 69% for predicting no change", "least_change_taken_as_resolved": "17%"}}}, "atoms_in_the_cell": {"Bi": 4, "O": 71, "Ta": 26}, "density_g_per_cm3": 8.257, "youngs_modulus_gpa": 95.065, "mean_coordination": 5.867, "mean_bond_length_angstrom": 2.015, "formation_energy_ev_per_atom": -2.908, "bulk_modulus_gpa": 71.107, "shear_modulus_gpa": 37.217, "failures": [], "structure_from_the_learned_potential": {"cubic_cell_side_angstrom": 11.073, "positions_angstrom": {"Bi": [[7.914, 0.048, 9.127], [4.988, 8.366, 4.603], [10.771, 6.566, 2.203], [4.03, 1.586, 10.544]], "O": [[8.661, 0.155, 2.647], [6.666, 7.839, 6.635], [7.938, 3.637, 4.735], [5.037, 11.028, 2.599], [4.602, 10.481, 5.285], [6.102, 5.752, 2.734], [0.438, 2.178, 8.212], [6.634, 1.232, 4.361], [1.279, 4.7, 6.854], [9.206, 9.186, 7.129], [9.731, 3.885, 6.668], [1.77, 6.513, 0.789], [7.408, 6.441, 0.301], [6.108, 3.793, 0.664], [9.655, 1.948, 10.9], [2.894, 3.218, 8.361], [4.632, 9.238, 7.736], [10.328, 2.492, 3.826], [0.347, 11.043, 3.447], [1.032, 1.885, 1.854], [2.741, 0.753, 3.83], [9.393, 7.837, 9.437], [2.823, 0.298, 7.677], [9.422, 9.503, 4.396], [4.765, 6.777, 9.383], [3.558, 5.326, 3.413], [4.787, 10.761, 10.895], [9.044, 8.333, 1.847], [3.611, 8.704, 2.96], [7.051, 9.802, 5.101], [4.633, 5.767, 0.534], [2.012, 5.32, 9.757], [2.214, 9.231, 5.04], [0.616, 8.784, 2.624], [8.417, 2.048, 8.351], [6.538, 3.388, 6.92], [1.034, 9.554, 7.188], [7.602, 7.514, 4.012], [2.661, 7.48, 8.093], [6.777, 9.099, 9.529], [4.805, 2.824, 3.066], [10.367, 5.109, 4.464], [6.017, 8.492, 1.783], [5.258, 4.084, 9.126], [0.947, 8.26, 9.787], [8.758, 5.635, 2.499], [6.918, 1.347, 10.646], [3.554, 7.007, 5.651], [10.393, 5.232, 8.612], [3.998, 4.445, 6.218], [0.369, 4.48, 2.064], [0.807, 1.087, 5.768], [6.592, 0.06, 7.456], [10.22, 5.912, 0.173], [7.178, 6.34, 8.896], [0.767, 3.297, 10.54], [9.012, 6.606, 6.208], [10.682, 10.712, 0.811], [1.918, 0.882, 10.305], [3.133, 3.799, 1.169], [0.17, 7.322, 7.186], [4.511, 1.759, 6.028], [3.577, 8.374, 0.003], [4.831, 1.492, 8.556], [8.295, 2.966, 1.974], [7.991, 4.3, 10.091], [10.73, 10.742, 8.813], [2.669, 10.444, 1.536], [1.213, 6.47, 5.173], [8.94, 1.101, 5.828], [1.917, 3.437, 4.461]], "Ta": [[10.03, 9.877, 2.416], [10.596, 5.578, 6.27], [7.326, 7.128, 2.112], [2.029, 9.926, 3.247], [4.834, 4.521, 2.032], [2.492, 7.255, 10.02], [2.718, 5.111, 5.034], [9.116, 5.983, 9.788], [8.115, 0.102, 4.469], [7.979, 2.752, 0.141], [1.024, 0.477, 7.513], [0.992, 1.833, 3.947], [1.194, 3.873, 8.583], [8.278, 8.276, 5.647], [9.11, 3.95, 3.423], [4.745, 11.039, 7.143], [5.973, 7.943, 8.434], [8.302, 2.724, 6.656], [10.636, 8.856, 8.415], [4.413, 9.584, 1.221], [4.742, 1.161, 3.97], [0.402, 1.302, 0.236], [1.565, 4.617, 0.647], [5.981, 5.382, 10.287], [4.744, 3.177, 7.459], [1.934, 7.905, 6.399]]}}, "structure_relaxed_by_dft": {"cubic_cell_side_angstrom": 11.032, "positions_angstrom": {"Bi": [[7.889, 0.01, 9.096], [5.084, 8.312, 4.616], [10.803, 6.565, 2.143], [4.498, 1.622, 10.507]], "O": [[8.691, 0.187, 2.582], [6.688, 7.848, 6.581], [8.075, 3.567, 4.679], [5.025, 0.075, 2.423], [4.647, 10.478, 5.121], [6.013, 5.782, 2.703], [0.283, 2.209, 8.099], [6.654, 1.295, 4.262], [1.311, 4.763, 6.832], [9.211, 9.19, 7.179], [9.723, 3.942, 6.703], [1.684, 6.193, 0.87], [7.312, 6.403, 0.287], [6.022, 3.785, 0.646], [9.423, 1.782, 10.786], [2.86, 3.066, 8.196], [4.497, 9.086, 7.439], [10.385, 2.425, 3.851], [0.404, 0.054, 3.394], [1.008, 2.004, 1.455], [2.756, 0.813, 3.796], [9.244, 7.912, 9.513], [2.986, 0.272, 7.633], [9.457, 9.518, 4.394], [4.687, 6.734, 9.359], [3.435, 5.358, 3.38], [4.748, 10.591, 10.726], [9.042, 8.322, 1.832], [3.645, 8.718, 3.002], [7.08, 9.856, 5.061], [4.486, 5.729, 0.493], [2.032, 5.069, 9.816], [2.165, 9.288, 5.116], [0.662, 8.762, 2.673], [8.253, 1.998, 8.294], [6.547, 3.5, 6.822], [1.193, 9.552, 7.498], [7.527, 7.593, 3.995], [2.589, 7.281, 8.192], [6.617, 9.047, 9.436], [4.798, 2.907, 3.092], [10.426, 5.106, 4.492], [6.004, 8.483, 1.763], [5.203, 4.032, 9.085], [0.897, 8.033, 9.878], [8.731, 5.674, 2.551], [6.705, 1.369, 10.642], [3.566, 7.005, 5.675], [10.305, 5.409, 8.521], [3.996, 4.481, 6.193], [0.115, 4.364, 2.095], [0.921, 1.023, 5.998], [6.607, 10.907, 7.405], [10.1, 5.89, 0.172], [7.078, 6.315, 8.82], [0.516, 3.242, 10.347], [9.004, 6.662, 6.087], [10.678, 10.591, 0.762], [1.715, 0.813, 9.849], [3.092, 3.669, 1.176], [0.183, 7.423, 7.168], [4.567, 1.756, 5.951], [3.464, 8.246, 0.117], [4.998, 1.489, 8.43], [8.338, 3.037, 1.909], [7.954, 4.286, 10.02], [10.605, 10.676, 8.96], [2.651, 10.41, 1.514], [1.229, 6.562, 5.217], [8.947, 1.129, 5.828], [1.915, 3.433, 4.548]], "Ta": [[10.045, 9.856, 2.4], [10.578, 5.656, 6.296], [7.334, 7.106, 2.148], [2.078, 9.918, 3.268], [4.689, 4.571, 2.06], [2.493, 7.017, 10.114], [2.656, 5.149, 5.067], [9.005, 6.024, 9.75], [8.147, 0.197, 4.411], [7.866, 2.786, 0.142], [1.177, 0.471, 7.931], [1.035, 1.732, 4.308], [1.212, 3.808, 8.491], [8.326, 8.379, 5.66], [9.27, 3.947, 3.367], [4.774, 10.98, 7.008], [5.855, 7.897, 8.32], [8.304, 2.779, 6.607], [10.634, 8.783, 8.546], [4.392, 9.534, 1.198], [4.765, 1.188, 3.885], [0.265, 1.218, 0.01], [1.4, 4.254, 0.707], [5.913, 5.376, 10.25], [4.771, 3.181, 7.371], [2.02, 7.95, 6.495]]}}, "run_times": ["melt and quench on the learned potential PET-MAD-S 1.6 (with VASP's single points, to correct its pressure), 6 runs (100 to 101 atoms): 5,908 to 10,156 s each on 4 vCPUs (AMD EPYC).", "r²SCAN+rVV10 relaxation in VASP, 6 runs (100 to 101 atoms): 653 to 2,848 s each on 16 vCPUs (AMD EPYC, Intel Xeon).", "r²SCAN response to a field in VASP, 4 runs (100 to 101 atoms): 1,616 to 7,521 s each on 16 vCPUs (AMD EPYC, Intel Xeon).", "r²SCAN response to a field in VASP (again, by damped steps, as the Born charges had missed their sum rule), 4 runs (100 to 101 atoms): 2,010 to 4,722 s each on 16 vCPUs (AMD EPYC, Intel Xeon).", "r²SCAN+rVV10 force constants in VASP, 4 runs (100 to 101 atoms): 665 to 822 s each on 16 vCPUs (AMD EPYC).", "r²SCAN+rVV10 elastic constants in VASP, 6 runs (100 to 101 atoms): 840 to 1,955 s each on 16 vCPUs (AMD EPYC, Intel Xeon).", "HSE06 levels in VASP, 4 runs (100 to 101 atoms): 329 to 387 s each on 16 vCPUs (AMD EPYC).", "r²SCAN optical spectrum in VASP, 4 runs (100 to 101 atoms): 619 to 2,198 s each on 16 vCPUs (AMD EPYC, Intel Xeon)."]}